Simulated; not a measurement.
{"formula": "InAsS4", "space_group": "I-4", "property": "dielectric response", "method": {"name": "r²SCAN perturbation theory for the field, and r²SCAN+rVV10 finite displacements for the vibrations, at 0 K", "program": "dft", "known_error": "In our tests against measurements, in r²SCAN, electronic permittivities of main-group and closed-shell compounds were typically 4% too high (65 crystals), and static ones under 20 were 4% off (85, mostly measured at room temperature)."}, "notes": ["The indices and the reflectance, at normal incidence, hold well below the gap and above the vibrations, and the polarisability is by Clausius and Mossotti's relation. A single permittivity is a mean over directions, and the single index and the reflectance follow from the mean electronic permittivity. The principal indices are listed lowest first, and the birefringence is their spread.", "Tensors have x along a and y in the plane of a and b, and a Born tensor is that of the atom at its site's listed position, with a row for each direction of the field.", "The listed frequencies are harmonic, at Γ and transverse, with each degenerate set given once. Stability away from Γ wasn't calculated.", "The static permittivity is for a cell that keeps its shape, so it leaves out any part from a piezoelectric strain.", "The remaining notes are on the crystal's structure and ground state.", "The gap in r²SCAN+rVV10 is typically 20 to 30% too narrow, by our tests."], "values": {"static_permittivity": 9.05, "electronic_permittivity": 5.52, "ionic_permittivity": 3.53, "refractive_index": 2.35, "principal_refractive_indices": [2.326, 2.326, 2.394], "birefringence": 0.069, "reflectance_below_the_gap": 0.162, "electronic_polarisability_Å3_per_formula_unit": 21.8, "static_permittivity_tensor": [[8.31, 0, 0], [0, 8.31, 0], [0, 0, 10.5]], "electronic_permittivity_tensor": [[5.41, 0, 0], [0, 5.41, 0], [0, 0, 5.73]], "born_charges_e": [{"site": "In", "mean": 2.97, "tensor": [[2.93, 0.83, 0], [-0.83, 2.93, 0], [0, 0, 3.06]]}, {"site": "As", "mean": 2.92, "tensor": [[2.74, -0.98, 0], [0.98, 2.74, 0], [0, 0, 3.29]]}, {"site": "S", "mean": -1.47, "tensor": [[-1.85, 0.08, -0.61], [0, -0.99, 0], [-0.73, 0, -1.59]]}], "infrared_active_frequencies_cm-1": [79, 110, 143, 192, 307, 310, 396, 411], "permittivity_that_each_adds": [0.89, 1.08, 0.22, 0.13, 0.23, 0.58, 0.17, 0.24], "other_optical_frequencies_cm-1": [139, 272, 375], "highest_polar_longitudinal_frequency_cm-1": 427}, "structure": {"cell": {"a": 5.703, "c": 9.33}, "sites": [["In", "2a", 0, 0, 0], ["As", "2c", 0, 0.5, 0.25], ["S", "8g", 0.2063, 0.2518, 0.3744]], "relaxed_in": "r²SCAN+rVV10", "starting_structure": "a calculated one from the Alexandria database"}, "ground_state": {"method": "r²SCAN+rVV10", "program": "dft", "energy_above_hull_meV_per_atom": 84, "magnetic_order": "none"}, "notes_on_the_results": {"notes": ["Of the 3.53 that the ions add to the mean permittivity, 1.08 comes from the vibration at 110 cm⁻¹ (kinetic energy 52% In and 44% S), 0.89 from that at 79 cm⁻¹ (76% S and 20% In) and 0.58 from that at 310 cm⁻¹ (77% S and 18% In). The polar vibrations' mean frequency, weighted by what each adds and taken over inverse squares, is 118 cm⁻¹.", "The lowest optical vibration's kinetic energy is 76% S and 20% In, and the highest one's 66% S and 34% As."]}, "run_times": {"this_property": ["r²SCAN+rVV10 finite-difference Γ-point phonons with their ground state (6 atoms, 5×5×5 k-mesh): 37 s on 16 vCPUs (AMD EPYC).", "r²SCAN DFPT permittivity and Born charges with their ground state (6 atoms, 5×5×5 k-mesh, further k-points of its own for the field's response): 16 s on 4 vCPUs (Intel Xeon 6975P-C).", "Together these used 11 vCPU-minutes."]}}